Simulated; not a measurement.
{"formula": "Sc8CSe3S4", "space_group": "R-3m", "property": "relaxed structure and formation energy", "method": {"name": "r²SCAN", "program": "dft", "known_error": "On compounds other than oxides and halides in our tests, it missed measured formation enthalpies by 0.06 eV per atom and volumes by 1.6% on average. Its competing phases and elements may have used any of our builds. Put on one zero, their energies agreed within 0.13 meV per atom in nine of ten, but about one magnetic run in fifty ended in another state."}, "notes": ["A learned potential took the relaxation's first steps, and DFT finished it. No distortion of lower symmetry was looked for, except any that an order of spins or orbitals brings, so the crystal may be unstable against one.", "The hull is built from a list of measured and predicted phases of these elements, in the same method. Most of those were relaxed by a learned potential and then loosely by DFT, which in a few left the potential's cell as it was.", "In our tests the cohesive energies of 22 transition metals missed by 0.4 eV per atom on average, and a compound carries its elements' errors in proportion.", "The states at the Fermi level are averaged over about 0.1 eV.", "A label such as Sc1 counts that element's sites, in the structure's order.", "The formation energy is relative to hcp Sc (ferromagnetic in r²SCAN, unlike the real metal; the moments lower that metal by about 40 meV per Sc atom), graphite, trigonal Se and orthorhombic S₈.", "Our list of phases has no other structure of this formula, so none was compared."], "values": {"formation_energy_eV_per_atom": -1.86, "energy_above_hull_meV_per_atom": 48, "cohesive_energy_eV_per_atom": 5.56, "band_gap_eV": 0.0, "states_at_fermi_level_per_eV_per_atom": 0.44, "unenhanced_sommerfeld_coefficient_mJ_per_K2_per_mol_of_atoms": 1.03, "density_g_per_cm3": 4.21, "volume_Å3_per_atom": 18.15, "magnetic_order": "none", "dimensions_of_bonding": 3, "is_polar": false, "nearest_neighbours_Å": {"Sc–C": 2.36, "Sc–S": 2.54, "Sc–Se": 2.7}, "neighbours": {"Sc1": "3 S at 2.54 Å, 3 Se at 2.72 Å and 3 Sc at 3.50 Å [ScS₃Se₃ octahedron, angles 87 to 94°]", "Sc2": "1 C at 2.36 Å, 3 S (2 at 2.58 and 1 at 2.90 Å), 2 Se at 2.70 Å and 5 Sc (2 at 3.27, 2 at 3.41 and 1 at 3.50 Å) [ScCS₃Se₂ octahedron, uneven bonds, angles 83 to 97°]", "C": "6 Sc at 2.36 Å", "Se": "6 Sc (4 at 2.70 and 2 at 2.72 Å)", "S1": "6 Sc at 2.90 Å", "S2": "6 Sc (2 at 2.54 and 4 at 2.58 Å)"}, "lowest_mixture_of_other_formulas": [{"formula": "Sc2SeS", "space_group": "P6_3/mmc", "share_of_atoms": 0.5, "formation_energy_eV_per_atom": -2.017, "structure_is_by_analogy": true}, {"formula": "Sc3CS2", "space_group": "C2/m", "share_of_atoms": 0.25, "formation_energy_eV_per_atom": -1.777, "structure_is_by_analogy": true}, {"formula": "Sc6CSe3S2", "space_group": "C2/m", "share_of_atoms": 0.25, "formation_energy_eV_per_atom": -1.82, "structure_is_from": "Alexandria"}], "energy_above_that_mixture_meV_per_atom": 48}, "structure": {"cell": {"a": 7.469, "c": 18.037}, "sites": [["Sc", "6c", 0, 0, 0.2416], ["Sc", "18h", 0.1461, 0.8539, 0.0786], ["C", "3a", 0, 0, 0], ["Se", "9e", 0.5, 0, 0], ["S", "3b", 0, 0, 0.5], ["S", "9d", 0.5, 0, 0.5]], "relaxed_in": "r²SCAN", "before_relaxation": {"source": "a calculated one from the Alexandria database", "space_group": "R-3m", "cell": {"a": 7.495, "c": 18.085}, "sites": [["Sc", "6c", 0, 0, 0.2414], ["Sc", "18h", 0.1455, 0.8545, 0.0785], ["C", "3a", 0, 0, 0], ["Se", "9e", 0.5, 0, 0], ["S", "3b", 0, 0, 0.5], ["S", "9d", 0.5, 0, 0.5]]}}, "notes_on_the_results": {"notes": ["Through its 3 Se and 3 S, Sc1 shares edges with 12 Sc, and corners with 6 Sc (Sc–S/Se–Sc 180°). Through its 1 C, 2 Se and 3 S, Sc2 shares edges with 12 Sc, and corners with 6 Sc (Sc–C/S/Se–Sc 180°).", "No lower state came from starting with parallel spins."]}, "run_times": {"relaxation_and_ground_state": ["The learned potential PET-MAD, first guess at the structure, which DFT may not use (16 atoms): 12 s on 4 vCPUs (AMD EPYC).", "r²SCAN single point, 4 runs (16 atoms): from 9 s (5×5×5 k-mesh, light settings) to 21 s (5×5×5 k-mesh, spin-polarised, light settings) on 4 vCPUs, summing to 58 s.", "r²SCAN single point (16 atoms, 9×9×9 k-mesh): 33 s on 16 vCPUs (Intel Xeon).", "r²SCAN relaxation (16 atoms, 5×5×5 k-mesh, 5 steps): 9 s on 16 vCPUs (AMD EPYC).", "r²SCAN single point with band energies (16 atoms, 196 k-points, bands at 101 k-points): 14 s on 16 vCPUs (AMD EPYC).", "Together these used 20 vCPU-minutes."]}}